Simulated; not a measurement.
{"formula": "CeNiB4", "space_group": "I4/mmm", "property": "Bader charges", "method": {"name": "r²SCAN, with Bader's analysis of the density", "program": "our DFT code", "known_error": "In our tests on over 100 crystals, our DFT code's and VASP's mean charges of an element differed by 0.01 e in the median, and by about 0.3 e at most, in perchlorates, where our DFT code's match a calculation with all the electrons."}, "notes": ["Sites are numbered by element in the order of the structure's list, and are given only where an element's atoms differ by 0.05 e or more.", "A Bader charge is not an oxidation state: in a salt it's usually smaller, and in an alloy it also counts how the atoms share the space.", "Our own script averages the atoms' charges, and gives any maximum of the density on a bond between two like atoms of a non-metal or metalloid to those atoms.", "Electrons between the atoms, as in an electride, count as an atom's unless the density has a maximum there.", "The remaining notes are on the crystal's structure and ground state.", "r²SCAN leaves the 4f electron of trivalent Ce at the Fermi level, which can make an insulator a metal. A partly filled 4f shell has several states in r²SCAN, and a calculation can end in one that is up to 0.1 eV per atom above the lowest."], "structure": {"cell": {"a": 7.599, "c": 8.573}, "sites": [["Ce", "4d", 0, 0.5, 0.25], ["Ce", "4e", 0, 0, 0.2984], ["Ni", "8i", 0.2268, 0, 0], ["B", "16l", 0.2248, 0.3884, 0], ["B", "16m", 0.2338, 0.2338, 0.1525]], "relaxed_in": "r²SCAN", "starting_structure": "a calculated one from the Materials Project"}, "values": {"mean_charges_e": {"Ce": 1.68, "Ni": -0.06, "B": -0.4}, "charges_of_unlike_sites_e": {"Ce1": 1.71, "Ce2": 1.65, "B1": -0.35, "B2": -0.46}, "mean_basin_volumes_Å3": {"Ce": 16.9, "Ni": 11.2, "B": 8.4}}, "ground_state": {"method": "r²SCAN", "program": "our DFT code", "energy_above_hull_meV_per_atom": 0, "magnetic_order": "none"}, "run_times": {"this_property": ["Our DFT code, r²SCAN single point with Bader charges (24 atoms, 7×7×7 k-mesh): 36 s on 16 vCPUs (AMD EPYC)."]}}